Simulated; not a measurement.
{"material": "amorphous Tm₀.₇Sc₀.₃O₀.₉₁N₀.₃₉ on GaN", "family": "amorphous insulators on GaN and silicon carbide", "design": {"channel": "GaN", "host": "Tm", "guest": "Sc", "share": 0.3, "nitrogen": 0.3}, "what": "one periodic stack of amorphous Tm₀.₇Sc₀.₃O₀.₉₁N₀.₃₉ and GaN(0001), with two interfaces", "formula": "Ga120Sc14Tm33H18N141O48", "method": "Quenched from the melt with the learned potential PET-MAD, and partly relaxed in r²SCAN (our DFT code) with the channel's inner planes held. The barriers use this stack's line-up, HSE06 edges for the channel, and dielectric-dependent PBE0 edges for the vibrating glass. The channel is two mirrored halves, whose backs are capped with hydrogen and face each other across a gap.", "check_against_measurements": {"summary": "Barriers for holes were compared with 18 photoemission values from three groups, mostly of simple oxides on GaN. A change of insulator within one group's values was 0.63 eV off, against 1.03 eV for predicting no change, but among the metal oxides alone it was hardly better than predicting no change. Barriers for electrons failed the same check (1.6 eV off, no better than no change), and oxynitrides, the interface's own dipole and the other properties are unchecked.", "properties": {"barrier for holes": {"bar": "missed, with an error in a change of 0.63 eV, where 0.5 was allowed and predicting no change gives 1.03", "least_change_taken_as_resolved": "0.65 eV"}}, "failed": {"barrier for electrons": "an error in a change of 1.63 eV, against a bar of 0.50 and 1.60 for predicting no change"}}, "known_limit": "Against 12 measured cases on GaN and SiC, ten of this method's conduction edges were within about 0.8 eV, as often high as low. MgO's was about 3 eV too low, and that of an oxide of Al and Ti 1.5 eV too high. So a change in the barrier for electrons between insulators was no better than predicting none. Where our DFT code holds a lanthanide's 4f shell in the core, it uses pslibrary's PAW files with an added f projector. That projector was set by agreement with VASP, so a repeat in VASP isn't wholly independent.", "caveats": ["The learned potential treated Tm as Lu. DFT has Tm with its 4f shell in the core, so the edges leave out any 4f levels.", "By our own rule, a cell is partly crystallised if its cations' strongest Bragg peak is over half a perfect crystal's. Glassy ones have 0.15 to 0.4 of it, and some lie between.", "The hybrid's gaps of these glasses can miss those of real films by about 2 eV either way. Silica's is 9.9 eV against a measured 8.9 (Afanas'ev and Stesmans, 2000), and MgO's barriers on GaN are 2.3 eV for holes and 0.1 for electrons, against a measured 1.2 and 2.8 (Supardan and colleagues, 2019)."], "quench_ps": 13.8, "partly_crystallised": false, "strongest_bragg_peak_of_the_cations": 0.435, "barriers_ev": {"electrons": 1.764, "holes": -1.105}, "r2scan_gap_at_one_k_point_ev": 0.54, "largest_force_left_ev_angstrom": 0.512, "structure_from_learned_potential": {"lattice_angstrom": [[9.567, 5.524, 0.0], [-9.567, 5.524, 0.0], [0.0, 0.0, 45.978]], "sites_fractional": [["Ga", 0.9896, 0.4895, 0.6103], ["Ga", 0.1552, 0.8223, 0.6137], ["Ga", 0.0029, 0.9967, 0.6087], ["Ga", 0.1512, 0.324, 0.6134], ["Ga", 0.3287, 0.6648, 0.6159], ["Ga", 0.3296, 0.1669, 0.6134], ["Ga", 0.4917, 0.5022, 0.6129], ["Ga", 0.6772, 0.8502, 0.6048], ["Ga", 0.4964, 0.0044, 0.6031], ["Ga", 0.6646, 0.3442, 0.6013], ["Ga", 0.825, 0.6688, 0.61], ["Ga", 0.8323, 0.1566, 0.6071], ["N", 0.1617, 0.6603, 0.5988], ["N", 0.3244, 0.9965, 0.5985], ["N", 0.1682, 0.1672, 0.5968], ["N", 0.3222, 0.4974, 0.5986], ["N", 0.4996, 0.8372, 0.5967], ["N", 0.4935, 0.336, 0.5971], ["N", 0.6562, 0.6701, 0.5966], ["N", 0.8443, 0.0008, 0.5915], ["N", 0.6641, 0.1742, 0.5955], ["N", 0.8335, 0.5053, 0.5944], ["N", 0.9975, 0.8273, 0.596], ["N", 0.9925, 0.3279, 0.5953], ["Ga", 0.1668, 0.6663, 0.5552], ["Ga", 0.3289, 0.9994, 0.5538], ["Ga", 0.1664, 0.1675, 0.5543], ["Ga", 0.3305, 0.4996, 0.5555], ["Ga", 0.4985, 0.8308, 0.5529], ["Ga", 0.4959, 0.3336, 0.5532], ["Ga", 0.665, 0.6656, 0.5536], ["Ga", 0.8355, 0.0, 0.5507], ["Ga", 0.6681, 0.1677, 0.5516], ["Ga", 0.8363, 0.5029, 0.5521], ["Ga", 0.9999, 0.8326, 0.5538], ["Ga", 0.001, 0.3337, 0.5534], ["N", 0.0, 0.5, 0.5398], ["N", 0.1667, 0.8333, 0.5398], ["N", 0.0, 0.0, 0.5398], ["N", 0.1667, 0.3333, 0.5398], ["N", 0.3333, 0.6667, 0.5398], ["N", 0.3333, 0.1667, 0.5398], ["N", 0.5, 0.5, 0.5398], ["N", 0.6667, 0.8333, 0.5398], ["N", 0.5, 0.0, 0.5398], ["N", 0.6667, 0.3333, 0.5398], ["N", 0.8333, 0.6667, 0.5398], ["N", 0.8333, 0.1667, 0.5398], ["Ga", 0.0, 0.5, 0.4973], ["Ga", 0.1667, 0.8333, 0.4973], ["Ga", 0.0, 0.0, 0.4973], ["Ga", 0.1667, 0.3333, 0.4973], ["Ga", 0.3333, 0.6667, 0.4973], ["Ga", 0.3333, 0.1667, 0.4973], ["Ga", 0.5, 0.5, 0.4973], ["Ga", 0.6667, 0.8333, 0.4973], ["Ga", 0.5, 0.0, 0.4973], ["Ga", 0.6667, 0.3333, 0.4973], ["Ga", 0.8333, 0.6667, 0.4973], ["Ga", 0.8333, 0.1667, 0.4973], ["N", 0.1667, 0.6667, 0.4833], ["N", 0.3333, 1.0, 0.4833], ["N", 0.1667, 0.1667, 0.4833], ["N", 0.3333, 0.5, 0.4833], ["N", 0.5, 0.8333, 0.4833], ["N", 0.5, 0.3333, 0.4833], ["N", 0.6667, 0.6667, 0.4833], ["N", 0.8333, 1.0, 0.4833], ["N", 0.6667, 0.1667, 0.4833], ["N", 0.8333, 0.5, 0.4833], ["N", 0.0, 0.8333, 0.4833], ["N", 1.0, 0.3333, 0.4833], ["Ga", 0.1667, 0.6667, 0.4408], ["Ga", 0.3333, 1.0, 0.4408], ["Ga", 0.1667, 0.1667, 0.4408], ["Ga", 0.3333, 0.5, 0.4408], ["Ga", 0.5, 0.8333, 0.4408], ["Ga", 0.5, 0.3333, 0.4408], ["Ga", 0.6667, 0.6667, 0.4408], ["Ga", 0.8333, 1.0, 0.4408], ["Ga", 0.6667, 0.1667, 0.4408], ["Ga", 0.8333, 0.5, 0.4408], ["Ga", 0.0, 0.8333, 0.4408], ["Ga", 1.0, 0.3333, 0.4408], ["N", 0.0, 0.5, 0.4269], ["N", 0.1667, 0.8333, 0.4269], ["N", 0.0, 0.0, 0.4269], ["N", 0.1667, 0.3333, 0.4269], ["N", 0.3333, 0.6667, 0.4269], ["N", 0.3333, 0.1667, 0.4269], ["N", 0.5, 0.5, 0.4269], ["N", 0.6667, 0.8333, 0.4269], ["N", 0.5, 0.0, 0.4269], ["N", 0.6667, 0.3333, 0.4269], ["N", 0.8333, 0.6667, 0.4269], ["N", 0.8333, 0.1667, 0.4269], ["Ga", 0.0, 0.5, 0.3843], ["Ga", 0.1667, 0.8333, 0.3843], ["Ga", 0.0, 0.0, 0.3843], ["Ga", 0.1667, 0.3333, 0.3843], ["Ga", 0.3333, 0.6667, 0.3843], ["Ga", 0.3333, 0.1667, 0.3843], ["Ga", 0.5, 0.5, 0.3843], ["Ga", 0.6667, 0.8333, 0.3843], ["Ga", 0.5, 0.0, 0.3843], ["Ga", 0.6667, 0.3333, 0.3843], ["Ga", 0.8333, 0.6667, 0.3843], ["Ga", 0.8333, 0.1667, 0.3843], ["N", 0.1667, 0.6667, 0.3704], ["N", 0.3333, 1.0, 0.3704], ["N", 0.1667, 0.1667, 0.3704], ["N", 0.3333, 0.5, 0.3704], ["N", 0.5, 0.8333, 0.3704], ["N", 0.5, 0.3333, 0.3704], ["N", 0.6667, 0.6667, 0.3704], ["N", 0.8333, 1.0, 0.3704], ["N", 0.6667, 0.1667, 0.3704], ["N", 0.8333, 0.5, 0.3704], ["N", 0.0, 0.8333, 0.3704], ["N", 1.0, 0.3333, 0.3704], ["H", 0.3333, 1.0, 0.3482], ["H", 0.1667, 0.1667, 0.3482], ["H", 0.3333, 0.5, 0.3482], ["H", 0.5, 0.8333, 0.3482], ["H", 0.6667, 0.6667, 0.3482], ["H", 0.6667, 0.1667, 0.3482], ["H", 0.8333, 0.5, 0.3482], ["H", 0.0, 0.8333, 0.3482], ["H", 1.0, 0.3333, 0.3482], ["Ga", 0.9956, 0.4992, 0.9979], ["Ga", 0.1645, 0.8325, 0.0012], ["Ga", 0.0022, 0.0031, 0.9986], ["Ga", 0.162, 0.3344, 0.9975], ["Ga", 0.3335, 0.6695, 0.0002], ["Ga", 0.3301, 0.1673, 0.9996], ["Ga", 0.4986, 0.5024, 0.0079], ["Ga", 0.6639, 0.8324, 0.9996], ["Ga", 0.4988, 0.9992, 0.9996], ["Ga", 0.668, 0.3349, 0.0079], ["Ga", 0.8291, 0.6658, 0.9952], ["Ga", 0.8356, 0.1722, 0.0002], ["N", 0.1642, 0.6652, 0.0137], ["N", 0.3327, 0.0018, 0.0136], ["N", 0.1679, 0.1719, 0.0138], ["N", 0.3301, 0.4997, 0.0134], ["N", 0.5002, 0.8346, 0.0141], ["N", 0.4987, 0.3338, 0.0139], ["N", 0.6669, 0.6682, 0.0138], ["N", 0.8309, 0.0004, 0.0129], ["N", 0.6646, 0.1661, 0.014], ["N", 0.8322, 0.5039, 0.0138], ["N", 0.9954, 0.8306, 0.0129], ["N", 0.0005, 0.3374, 0.014], ["Ga", 0.166, 0.6664, 0.0563], ["Ga", 0.3331, 0.9998, 0.0564], ["Ga", 0.1661, 0.1673, 0.0561], ["Ga", 0.3301, 0.4995, 0.0572], ["Ga", 0.5003, 0.8334, 0.0566], ["Ga", 0.4982, 0.3316, 0.0583], ["Ga", 0.6697, 0.6694, 0.0571], ["Ga", 0.8337, 0.0002, 0.0559], ["Ga", 0.6667, 0.1644, 0.0575], ["Ga", 0.8363, 0.5034, 0.0569], ["Ga", 0.9992, 0.8333, 0.0557], ["Ga", 0.0006, 0.3343, 0.0562], ["N", 0.0, 0.5, 0.0704], ["N", 0.1667, 0.8333, 0.0704], ["N", 0.0, 0.0, 0.0704], ["N", 0.1667, 0.3333, 0.0704], ["N", 0.3333, 0.6667, 0.0704], ["N", 0.3333, 0.1667, 0.0704], ["N", 0.5, 0.5, 0.0704], ["N", 0.6667, 0.8333, 0.0704], ["N", 0.5, 0.0, 0.0704], ["N", 0.6667, 0.3333, 0.0704], ["N", 0.8333, 0.6667, 0.0704], ["N", 0.8333, 0.1667, 0.0704], ["Ga", 0.0, 0.5, 0.113], ["Ga", 0.1667, 0.8333, 0.113], ["Ga", 0.0, 0.0, 0.113], ["Ga", 0.1667, 0.3333, 0.113], ["Ga", 0.3333, 0.6667, 0.113], ["Ga", 0.3333, 0.1667, 0.113], ["Ga", 0.5, 0.5, 0.113], ["Ga", 0.6667, 0.8333, 0.113], ["Ga", 0.5, 0.0, 0.113], ["Ga", 0.6667, 0.3333, 0.113], ["Ga", 0.8333, 0.6667, 0.113], ["Ga", 0.8333, 0.1667, 0.113], ["N", 0.1667, 0.6667, 0.1269], ["N", 0.3333, 1.0, 0.1269], ["N", 0.1667, 0.1667, 0.1269], ["N", 0.3333, 0.5, 0.1269], ["N", 0.5, 0.8333, 0.1269], ["N", 0.5, 0.3333, 0.1269], ["N", 0.6667, 0.6667, 0.1269], ["N", 0.8333, 1.0, 0.1269], ["N", 0.6667, 0.1667, 0.1269], ["N", 0.8333, 0.5, 0.1269], ["N", 0.0, 0.8333, 0.1269], ["N", 1.0, 0.3333, 0.1269], ["Ga", 0.1667, 0.6667, 0.1695], ["Ga", 0.3333, 1.0, 0.1695], ["Ga", 0.1667, 0.1667, 0.1695], ["Ga", 0.3333, 0.5, 0.1695], ["Ga", 0.5, 0.8333, 0.1695], ["Ga", 0.5, 0.3333, 0.1695], ["Ga", 0.6667, 0.6667, 0.1695], ["Ga", 0.8333, 1.0, 0.1695], ["Ga", 0.6667, 0.1667, 0.1695], ["Ga", 0.8333, 0.5, 0.1695], ["Ga", 0.0, 0.8333, 0.1695], ["Ga", 1.0, 0.3333, 0.1695], ["N", 0.0, 0.5, 0.1834], ["N", 0.1667, 0.8333, 0.1834], ["N", 0.0, 0.0, 0.1834], ["N", 0.1667, 0.3333, 0.1834], ["N", 0.3333, 0.6667, 0.1834], ["N", 0.3333, 0.1667, 0.1834], ["N", 0.5, 0.5, 0.1834], ["N", 0.6667, 0.8333, 0.1834], ["N", 0.5, 0.0, 0.1834], ["N", 0.6667, 0.3333, 0.1834], ["N", 0.8333, 0.6667, 0.1834], ["N", 0.8333, 0.1667, 0.1834], ["Ga", 0.0, 0.5, 0.2259], ["Ga", 0.1667, 0.8333, 0.2259], ["Ga", 0.0, 0.0, 0.2259], ["Ga", 0.1667, 0.3333, 0.2259], ["Ga", 0.3333, 0.6667, 0.2259], ["Ga", 0.3333, 0.1667, 0.2259], ["Ga", 0.5, 0.5, 0.2259], ["Ga", 0.6667, 0.8333, 0.2259], ["Ga", 0.5, 0.0, 0.2259], ["Ga", 0.6667, 0.3333, 0.2259], ["Ga", 0.8333, 0.6667, 0.2259], ["Ga", 0.8333, 0.1667, 0.2259], ["N", 0.1667, 0.6667, 0.2399], ["N", 0.3333, 1.0, 0.2399], ["N", 0.1667, 0.1667, 0.2399], ["N", 0.3333, 0.5, 0.2399], ["N", 0.5, 0.8333, 0.2399], ["N", 0.5, 0.3333, 0.2399], ["N", 0.6667, 0.6667, 0.2399], ["N", 0.8333, 1.0, 0.2399], ["N", 0.6667, 0.1667, 0.2399], ["N", 0.8333, 0.5, 0.2399], ["N", 0.0, 0.8333, 0.2399], ["N", 1.0, 0.3333, 0.2399], ["H", 0.3333, 1.0, 0.2621], ["H", 0.1667, 0.1667, 0.2621], ["H", 0.3333, 0.5, 0.2621], ["H", 0.5, 0.8333, 0.2621], ["H", 0.6667, 0.6667, 0.2621], ["H", 0.6667, 0.1667, 0.2621], ["H", 0.8333, 0.5, 0.2621], ["H", 0.0, 0.8333, 0.2621], ["H", 1.0, 0.3333, 0.2621], ["Tm", 0.9143, 0.1087, 0.7529], ["O", 0.2761, 0.1474, 0.8265], ["O", 0.1715, 0.877, 0.8513], ["O", 0.8324, 0.5138, 0.7539], ["Sc", 0.5188, 0.4011, 0.874], ["Tm", 0.2648, 0.3152, 0.8077], ["N", 0.5113, 0.2006, 0.8655], ["Tm", 0.6381, 0.9901, 0.7208], ["Tm", 0.7938, 0.7961, 0.7253], ["N", 0.5238, 0.0349, 0.6804], ["O", 0.9956, 0.165, 0.907], ["N", 0.7331, 0.1422, 0.7552], ["O", 0.2982, 0.5315, 0.7783], ["Tm", 0.2648, 0.7941, 0.6879], ["Sc", 0.3393, 0.0095, 0.9406], ["O", 0.1266, 0.3204, 0.8398], ["O", 0.4413, 0.8525, 0.7397], ["O", 0.2689, 0.4742, 0.6957], ["O", 0.1272, 0.8012, 0.6538], ["Tm", 0.6652, 0.6789, 0.9234], ["O", 0.1622, 0.3443, 0.9574], ["O", 0.3483, 0.1778, 0.9595], ["N", 0.9696, 0.8629, 0.7623], ["N", 0.1268, 0.2173, 0.7706], ["Tm", 0.6406, 0.984, 0.8117], ["N", 0.6837, 0.4411, 0.8267], ["N", 0.0941, 0.2759, 0.6532], ["Sc", 0.9183, 0.0856, 0.6709], ["O", 0.7248, 0.3775, 0.693], ["Sc", 0.8754, 0.5599, 0.8001], ["Tm", 0.831, 0.014, 0.9407], ["O", 0.1921, 0.0107, 0.9126], ["O", 0.3326, 0.1721, 0.6536], ["O", 0.7411, 0.8214, 0.8521], ["N", 0.7018, 0.5463, 0.8926], ["N", 0.9644, 0.0148, 0.7096], ["Tm", 0.2074, 0.7402, 0.8772], ["O", 0.3161, 0.2974, 0.8921], ["Tm", 0.7838, 0.3531, 0.8569], ["O", 0.3395, 0.6788, 0.9604], ["O", 0.0256, 0.3493, 0.7317], ["N", 0.7651, 0.1472, 0.8463], ["Tm", 0.4964, 0.835, 0.931], ["Sc", 0.5641, 0.9012, 0.6585], ["Sc", 0.166, 0.6487, 0.9419], ["O", 0.8578, 0.0341, 0.7998], ["O", 0.8392, 0.1859, 0.9603], ["Sc", 0.8157, 0.8326, 0.7942], ["N", 0.1001, 0.7007, 0.7841], ["O", 0.8569, 0.8539, 0.9053], ["O", 0.3695, 0.8988, 0.9044], ["O", 0.9222, 0.7341, 0.7039], ["O", 0.655, 0.8229, 0.9583], ["O", 0.2768, 0.0274, 0.7735], ["Tm", 0.0611, 0.4153, 0.6857], ["Tm", 0.2798, 0.0895, 0.8706], ["Tm", 0.1851, 0.1908, 0.9335], ["Tm", 0.8386, 0.5153, 0.9248], ["Tm", 0.4124, 0.1469, 0.6965], ["N", 0.806, 0.6558, 0.9547], ["Tm", 0.8815, 0.5714, 0.6754], ["O", 0.5019, 0.8933, 0.8485], ["O", 0.6929, 0.6375, 0.7761], ["Tm", 0.7173, 0.2233, 0.6635], ["N", 0.3723, 0.7192, 0.6552], ["O", 0.2755, 0.6332, 0.8489], ["Tm", 0.4804, 0.6186, 0.6844], ["O", 0.1635, 0.5417, 0.9054], ["N", 0.2289, 0.9541, 0.7093], ["Tm", 0.5023, 0.7044, 0.7618], ["Sc", 0.5182, 0.7206, 0.8548], ["O", 0.5774, 0.7592, 0.806], ["Tm", 0.0051, 0.8436, 0.9362], ["Sc", 0.0573, 0.912, 0.6824], ["Tm", 0.1278, 0.8894, 0.8048], ["O", 0.1788, 0.8349, 0.9593], ["O", 0.9812, 0.9698, 0.6479], ["Sc", 0.5857, 0.546, 0.8131], ["O", 0.4649, 0.3739, 0.7866], ["N", 0.5384, 0.5842, 0.727], ["Sc", 0.4429, 0.0331, 0.7586], ["O", 0.9081, 0.749, 0.8209], ["O", 0.0789, 0.6107, 0.7033], ["Tm", 0.8177, 0.3312, 0.733], ["N", 0.9523, 0.4469, 0.8204], ["O", 0.0119, 0.6913, 0.902], ["N", 0.0139, 0.0163, 0.9585], ["N", 0.7463, 0.0521, 0.6407], ["Tm", 0.4962, 0.2253, 0.8168], ["O", 0.8402, 0.2024, 0.6935], ["O", 0.4839, 0.6666, 0.8991], ["Tm", 0.1554, 0.0614, 0.7427], ["Tm", 0.1739, 0.5822, 0.8077], ["Tm", 0.8366, 0.0245, 0.8752], ["Sc", 0.5667, 0.0433, 0.8771], ["Tm", 0.5965, 0.4464, 0.7485], ["O", 0.7733, 0.6213, 0.6468], ["Tm", 0.2563, 0.4514, 0.8751], ["O", 0.4948, 0.9951, 0.9595], ["O", 0.7102, 0.8869, 0.7524], ["O", 0.4523, 0.4708, 0.6521], ["Tm", 0.9415, 0.2463, 0.817], ["Tm", 0.236, 0.3939, 0.7408], ["O", 0.6521, 0.8412, 0.6893], ["Sc", 0.2765, 0.3107, 0.672], ["O", 0.5268, 0.2216, 0.7371], ["O", 0.295, 0.2523, 0.7132], ["N", 0.9862, 0.5031, 0.9572], ["O", 0.5123, 0.0623, 0.7985], ["Sc", 0.0239, 0.7103, 0.744], ["N", 0.6778, 0.9854, 0.9044], ["O", 0.8466, 0.3571, 0.9003], ["Tm", 0.9878, 0.3374, 0.93], ["N", 0.4412, 0.4966, 0.8452], ["O", 0.9286, 0.4331, 0.6487], ["Tm", 0.8626, 0.728, 0.8681]]}, "structure_after_r2scan": {"lattice_angstrom": [[9.567, 5.524, 0.0], [-9.567, 5.524, 0.0], [0.0, 0.0, 45.978]], "sites_fractional": [["Ga", 0.9907, 0.4866, 0.6114], ["Ga", 0.1561, 0.8193, 0.6152], ["Ga", 0.9995, 0.993, 0.6103], ["Ga", 0.1511, 0.3199, 0.6145], ["Ga", 0.3371, 0.6674, 0.6163], ["Ga", 0.3238, 0.1564, 0.6152], ["Ga", 0.4892, 0.4921, 0.6118], ["Ga", 0.6708, 0.8378, 0.6036], ["Ga", 0.4991, 0.0016, 0.6067], ["Ga", 0.664, 0.3369, 0.6014], ["Ga", 0.8238, 0.6641, 0.6117], ["Ga", 0.8306, 0.1566, 0.6088], ["N", 0.1633, 0.6579, 0.5996], ["N", 0.3258, 0.9918, 0.5991], ["N", 0.1661, 0.162, 0.5972], ["N", 0.3231, 0.4948, 0.5986], ["N", 0.5007, 0.8359, 0.5958], ["N", 0.4907, 0.3253, 0.5972], ["N", 0.6559, 0.6615, 0.5963], ["N", 0.8393, 0.9965, 0.5931], ["N", 0.6636, 0.1686, 0.5948], ["N", 0.8329, 0.5015, 0.5955], ["N", 0.9963, 0.824, 0.597], ["N", 0.9928, 0.3255, 0.5958], ["Ga", 0.167, 0.666, 0.556], ["Ga", 0.33, 0.999, 0.555], ["Ga", 0.1666, 0.167, 0.555], ["Ga", 0.3302, 0.4993, 0.5559], ["Ga", 0.4981, 0.8321, 0.553], ["Ga", 0.4954, 0.332, 0.5537], ["Ga", 0.6654, 0.6645, 0.5535], ["Ga", 0.8361, 0.0006, 0.552], ["Ga", 0.667, 0.1661, 0.5522], ["Ga", 0.8366, 0.5029, 0.553], ["Ga", 0.0003, 0.8325, 0.5548], ["Ga", 0.0009, 0.3333, 0.5541], ["N", 0.0, 0.5, 0.5398], ["N", 0.1667, 0.8333, 0.5398], ["N", 0.0, 0.0, 0.5398], ["N", 0.1667, 0.3333, 0.5398], ["N", 0.3333, 0.6667, 0.5398], ["N", 0.3333, 0.1667, 0.5398], ["N", 0.5, 0.5, 0.5398], ["N", 0.6667, 0.8333, 0.5398], ["N", 0.5, 0.0, 0.5398], ["N", 0.6667, 0.3333, 0.5398], ["N", 0.8333, 0.6667, 0.5398], ["N", 0.8333, 0.1667, 0.5398], ["Ga", 0.0, 0.5, 0.4973], ["Ga", 0.1667, 0.8333, 0.4973], ["Ga", 0.0, 0.0, 0.4973], ["Ga", 0.1667, 0.3333, 0.4973], ["Ga", 0.3333, 0.6667, 0.4973], ["Ga", 0.3333, 0.1667, 0.4973], ["Ga", 0.5, 0.5, 0.4973], ["Ga", 0.6667, 0.8333, 0.4973], ["Ga", 0.5, 0.0, 0.4973], ["Ga", 0.6667, 0.3333, 0.4973], ["Ga", 0.8333, 0.6667, 0.4973], ["Ga", 0.8333, 0.1667, 0.4973], ["N", 0.1667, 0.6667, 0.4833], ["N", 0.3333, 1.0, 0.4833], ["N", 0.1667, 0.1667, 0.4833], ["N", 0.3333, 0.5, 0.4833], ["N", 0.5, 0.8333, 0.4833], ["N", 0.5, 0.3333, 0.4833], ["N", 0.6667, 0.6667, 0.4833], ["N", 0.8333, 1.0, 0.4833], ["N", 0.6667, 0.1667, 0.4833], ["N", 0.8333, 0.5, 0.4833], ["N", 0.0, 0.8333, 0.4833], ["N", 1.0, 0.3333, 0.4833], ["Ga", 0.1667, 0.6667, 0.4408], ["Ga", 0.3333, 1.0, 0.4408], ["Ga", 0.1667, 0.1667, 0.4408], ["Ga", 0.3333, 0.5, 0.4408], ["Ga", 0.5, 0.8333, 0.4408], ["Ga", 0.5, 0.3333, 0.4408], ["Ga", 0.6667, 0.6667, 0.4408], ["Ga", 0.8333, 1.0, 0.4408], ["Ga", 0.6667, 0.1667, 0.4408], ["Ga", 0.8333, 0.5, 0.4408], ["Ga", 0.0, 0.8333, 0.4408], ["Ga", 1.0, 0.3333, 0.4408], ["N", 0.0, 0.5, 0.4269], ["N", 0.1667, 0.8333, 0.4269], ["N", 0.0, 0.0, 0.4269], ["N", 0.1667, 0.3333, 0.4269], ["N", 0.3333, 0.6667, 0.4269], ["N", 0.3333, 0.1667, 0.4269], ["N", 0.5, 0.5, 0.4269], ["N", 0.6667, 0.8333, 0.4269], ["N", 0.5, 0.0, 0.4269], ["N", 0.6667, 0.3333, 0.4269], ["N", 0.8333, 0.6667, 0.4269], ["N", 0.8333, 0.1667, 0.4269], ["Ga", 0.0, 0.5, 0.3843], ["Ga", 0.1667, 0.8333, 0.3843], ["Ga", 0.0, 0.0, 0.3843], ["Ga", 0.1667, 0.3333, 0.3843], ["Ga", 0.3333, 0.6667, 0.3843], ["Ga", 0.3333, 0.1667, 0.3843], ["Ga", 0.5, 0.5, 0.3843], ["Ga", 0.6667, 0.8333, 0.3843], ["Ga", 0.5, 0.0, 0.3843], ["Ga", 0.6667, 0.3333, 0.3843], ["Ga", 0.8333, 0.6667, 0.3843], ["Ga", 0.8333, 0.1667, 0.3843], ["N", 0.1667, 0.6667, 0.3704], ["N", 0.3333, 1.0, 0.3704], ["N", 0.1667, 0.1667, 0.3704], ["N", 0.3333, 0.5, 0.3704], ["N", 0.5, 0.8333, 0.3704], ["N", 0.5, 0.3333, 0.3704], ["N", 0.6667, 0.6667, 0.3704], ["N", 0.8333, 1.0, 0.3704], ["N", 0.6667, 0.1667, 0.3704], ["N", 0.8333, 0.5, 0.3704], ["N", 0.0, 0.8333, 0.3704], ["N", 1.0, 0.3333, 0.3704], ["H", 0.3333, 1.0, 0.3482], ["H", 0.1667, 0.1667, 0.3482], ["H", 0.3333, 0.5, 0.3482], ["H", 0.5, 0.8333, 0.3482], ["H", 0.6667, 0.6667, 0.3482], ["H", 0.6667, 0.1667, 0.3482], ["H", 0.8333, 0.5, 0.3482], ["H", 0.0, 0.8333, 0.3482], ["H", 1.0, 0.3333, 0.3482], ["Ga", 0.0018, 0.5017, 0.9971], ["Ga", 0.169, 0.8338, 0.001], ["Ga", 0.0068, 0.0051, 0.9979], ["Ga", 0.1666, 0.3348, 0.9972], ["Ga", 0.3366, 0.6708, 0.999], ["Ga", 0.3335, 0.1671, 0.9993], ["Ga", 0.502, 0.5037, 0.0068], ["Ga", 0.6674, 0.8334, 0.998], ["Ga", 0.503, 0.999, 0.9985], ["Ga", 0.6711, 0.3358, 0.0069], ["Ga", 0.8313, 0.6667, 0.9941], ["Ga", 0.8402, 0.1737, 0.9992], ["N", 0.1691, 0.6672, 0.0139], ["N", 0.3377, 0.0027, 0.0137], ["N", 0.1725, 0.173, 0.0139], ["N", 0.3339, 0.5019, 0.0134], ["N", 0.5039, 0.835, 0.0137], ["N", 0.5019, 0.3351, 0.0141], ["N", 0.6698, 0.6696, 0.0135], ["N", 0.8339, 0.0013, 0.0127], ["N", 0.6683, 0.1671, 0.0136], ["N", 0.8357, 0.5046, 0.0134], ["N", 0.9992, 0.8315, 0.0127], ["N", 0.0044, 0.3382, 0.0138], ["Ga", 0.1666, 0.6665, 0.0559], ["Ga", 0.3337, 0.9999, 0.056], ["Ga", 0.1665, 0.1674, 0.0558], ["Ga", 0.3305, 0.4998, 0.0565], ["Ga", 0.5007, 0.8334, 0.0558], ["Ga", 0.4985, 0.3319, 0.0578], ["Ga", 0.67, 0.6698, 0.0564], ["Ga", 0.8338, 0.0001, 0.0552], ["Ga", 0.667, 0.1644, 0.0567], ["Ga", 0.8368, 0.5038, 0.0562], ["Ga", 0.9995, 0.8332, 0.0551], ["Ga", 0.001, 0.3344, 0.0557], ["N", 0.0, 0.5, 0.0704], ["N", 0.1667, 0.8333, 0.0704], ["N", 0.0, 0.0, 0.0704], ["N", 0.1667, 0.3333, 0.0704], ["N", 0.3333, 0.6667, 0.0704], ["N", 0.3333, 0.1667, 0.0704], ["N", 0.5, 0.5, 0.0704], ["N", 0.6667, 0.8333, 0.0704], ["N", 0.5, 0.0, 0.0704], ["N", 0.6667, 0.3333, 0.0704], ["N", 0.8333, 0.6667, 0.0704], ["N", 0.8333, 0.1667, 0.0704], ["Ga", 0.0, 0.5, 0.113], ["Ga", 0.1667, 0.8333, 0.113], ["Ga", 0.0, 0.0, 0.113], ["Ga", 0.1667, 0.3333, 0.113], ["Ga", 0.3333, 0.6667, 0.113], ["Ga", 0.3333, 0.1667, 0.113], ["Ga", 0.5, 0.5, 0.113], ["Ga", 0.6667, 0.8333, 0.113], ["Ga", 0.5, 0.0, 0.113], ["Ga", 0.6667, 0.3333, 0.113], ["Ga", 0.8333, 0.6667, 0.113], ["Ga", 0.8333, 0.1667, 0.113], ["N", 0.1667, 0.6667, 0.1269], ["N", 0.3333, 1.0, 0.1269], ["N", 0.1667, 0.1667, 0.1269], ["N", 0.3333, 0.5, 0.1269], ["N", 0.5, 0.8333, 0.1269], ["N", 0.5, 0.3333, 0.1269], ["N", 0.6667, 0.6667, 0.1269], ["N", 0.8333, 1.0, 0.1269], ["N", 0.6667, 0.1667, 0.1269], ["N", 0.8333, 0.5, 0.1269], ["N", 0.0, 0.8333, 0.1269], ["N", 1.0, 0.3333, 0.1269], ["Ga", 0.1667, 0.6667, 0.1695], ["Ga", 0.3333, 1.0, 0.1695], ["Ga", 0.1667, 0.1667, 0.1695], ["Ga", 0.3333, 0.5, 0.1695], ["Ga", 0.5, 0.8333, 0.1695], ["Ga", 0.5, 0.3333, 0.1695], ["Ga", 0.6667, 0.6667, 0.1695], ["Ga", 0.8333, 1.0, 0.1695], ["Ga", 0.6667, 0.1667, 0.1695], ["Ga", 0.8333, 0.5, 0.1695], ["Ga", 0.0, 0.8333, 0.1695], ["Ga", 1.0, 0.3333, 0.1695], ["N", 0.0, 0.5, 0.1834], ["N", 0.1667, 0.8333, 0.1834], ["N", 0.0, 0.0, 0.1834], ["N", 0.1667, 0.3333, 0.1834], ["N", 0.3333, 0.6667, 0.1834], ["N", 0.3333, 0.1667, 0.1834], ["N", 0.5, 0.5, 0.1834], ["N", 0.6667, 0.8333, 0.1834], ["N", 0.5, 0.0, 0.1834], ["N", 0.6667, 0.3333, 0.1834], ["N", 0.8333, 0.6667, 0.1834], ["N", 0.8333, 0.1667, 0.1834], ["Ga", 0.0, 0.5, 0.2259], ["Ga", 0.1667, 0.8333, 0.2259], ["Ga", 0.0, 0.0, 0.2259], ["Ga", 0.1667, 0.3333, 0.2259], ["Ga", 0.3333, 0.6667, 0.2259], ["Ga", 0.3333, 0.1667, 0.2259], ["Ga", 0.5, 0.5, 0.2259], ["Ga", 0.6667, 0.8333, 0.2259], ["Ga", 0.5, 0.0, 0.2259], ["Ga", 0.6667, 0.3333, 0.2259], ["Ga", 0.8333, 0.6667, 0.2259], ["Ga", 0.8333, 0.1667, 0.2259], ["N", 0.1667, 0.6667, 0.2399], ["N", 0.3333, 1.0, 0.2399], ["N", 0.1667, 0.1667, 0.2399], ["N", 0.3333, 0.5, 0.2399], ["N", 0.5, 0.8333, 0.2399], ["N", 0.5, 0.3333, 0.2399], ["N", 0.6667, 0.6667, 0.2399], ["N", 0.8333, 1.0, 0.2399], ["N", 0.6667, 0.1667, 0.2399], ["N", 0.8333, 0.5, 0.2399], ["N", 0.0, 0.8333, 0.2399], ["N", 1.0, 0.3333, 0.2399], ["H", 0.3333, 1.0, 0.2621], ["H", 0.1667, 0.1667, 0.2621], ["H", 0.3333, 0.5, 0.2621], ["H", 0.5, 0.8333, 0.2621], ["H", 0.6667, 0.6667, 0.2621], ["H", 0.6667, 0.1667, 0.2621], ["H", 0.8333, 0.5, 0.2621], ["H", 0.0, 0.8333, 0.2621], ["H", 1.0, 0.3333, 0.2621], ["Tm", 0.9364, 0.1219, 0.7536], ["O", 0.2882, 0.1434, 0.8261], ["O", 0.1509, 0.8701, 0.8535], ["O", 0.8673, 0.5408, 0.7554], ["Sc", 0.54, 0.4031, 0.8673], ["Tm", 0.2795, 0.3174, 0.8074], ["N", 0.5287, 0.1988, 0.863], ["Tm", 0.6328, 0.0422, 0.7315], ["Tm", 0.8088, 0.8214, 0.724], ["N", 0.5309, 0.0408, 0.6816], ["O", 0.011, 0.1696, 0.9066], ["N", 0.8152, 0.2135, 0.7698], ["O", 0.3276, 0.5448, 0.7776], ["Tm", 0.2907, 0.795, 0.6912], ["Sc", 0.3491, 0.0087, 0.9396], ["O", 0.1439, 0.3364, 0.8368], ["O", 0.4378, 0.8301, 0.7324], ["O", 0.3042, 0.4855, 0.6933], ["O", 0.1324, 0.7981, 0.6553], ["Tm", 0.6803, 0.6862, 0.9178], ["O", 0.1752, 0.3449, 0.9577], ["O", 0.359, 0.1782, 0.9597], ["N", 0.9886, 0.8819, 0.7637], ["N", 0.1483, 0.2361, 0.7695], ["Tm", 0.6672, 0.993, 0.8076], ["N", 0.6845, 0.432, 0.8232], ["N", 0.1039, 0.2777, 0.6544], ["Sc", 0.9221, 0.0853, 0.6738], ["O", 0.7501, 0.4049, 0.7003], ["Sc", 0.8737, 0.5541, 0.801], ["Tm", 0.8397, 0.0169, 0.9389], ["O", 0.2055, 0.0162, 0.9127], ["O", 0.3088, 0.1418, 0.6558], ["O", 0.7632, 0.8247, 0.851], ["N", 0.7218, 0.5492, 0.8889], ["N", 0.0022, 0.0352, 0.7089], ["Tm", 0.2054, 0.7292, 0.8752], ["O", 0.3348, 0.299, 0.8895], ["Tm", 0.7912, 0.3574, 0.8569], ["O", 0.3427, 0.682, 0.9595], ["O", 0.0659, 0.3655, 0.727], ["N", 0.7799, 0.156, 0.845], ["Tm", 0.502, 0.8287, 0.9278], ["Sc", 0.5898, 0.9162, 0.6626], ["Sc", 0.1732, 0.6583, 0.9389], ["O", 0.8883, 0.0379, 0.8026], ["O", 0.8502, 0.1897, 0.9599], ["Sc", 0.8266, 0.8352, 0.795], ["N", 0.1742, 0.7597, 0.7797], ["O", 0.8787, 0.8601, 0.9034], ["O", 0.3577, 0.8776, 0.9052], ["O", 0.9391, 0.7548, 0.7045], ["O", 0.6611, 0.8251, 0.9572], ["O", 0.3024, 0.0609, 0.7768], ["Tm", 0.1022, 0.4417, 0.6837], ["Tm", 0.301, 0.0939, 0.8702], ["Tm", 0.2, 0.1965, 0.9317], ["Tm", 0.841, 0.5117, 0.924], ["Tm", 0.4176, 0.1356, 0.7004], ["N", 0.8066, 0.6557, 0.9539], ["Tm", 0.9036, 0.5909, 0.6765], ["O", 0.523, 0.9023, 0.8442], ["O", 0.7038, 0.646, 0.7721], ["Tm", 0.7324, 0.2369, 0.6708], ["N", 0.3988, 0.7282, 0.6546], ["O", 0.3009, 0.6454, 0.8475], ["Tm", 0.5193, 0.6235, 0.6801], ["O", 0.1716, 0.5397, 0.9039], ["N", 0.2389, 0.9389, 0.7164], ["Tm", 0.5243, 0.713, 0.7588], ["Sc", 0.5379, 0.7283, 0.8507], ["O", 0.6, 0.7644, 0.8045], ["Tm", 0.0161, 0.8471, 0.9357], ["Sc", 0.083, 0.9313, 0.6821], ["Tm", 0.1361, 0.9097, 0.8059], ["O", 0.1881, 0.8405, 0.9601], ["O", 0.9784, 0.967, 0.6493], ["Sc", 0.5903, 0.5383, 0.8076], ["O", 0.479, 0.371, 0.7803], ["N", 0.5654, 0.597, 0.7241], ["Sc", 0.349, 0.9249, 0.759], ["O", 0.9178, 0.7433, 0.8186], ["O", 0.0917, 0.6168, 0.7037], ["Tm", 0.8786, 0.3684, 0.7366], ["N", 0.983, 0.4832, 0.8238], ["O", 0.0256, 0.6884, 0.9044], ["N", 0.0245, 0.0211, 0.9583], ["N", 0.7591, 0.079, 0.6443], ["Tm", 0.4949, 0.1962, 0.8042], ["O", 0.824, 0.1836, 0.7036], ["O", 0.4912, 0.6624, 0.8962], ["Tm", 0.1741, 0.0784, 0.7445], ["Tm", 0.2049, 0.6037, 0.806], ["Tm", 0.8595, 0.0314, 0.8722], ["Sc", 0.5944, 0.0515, 0.8726], ["Tm", 0.6296, 0.4606, 0.7432], ["O", 0.7726, 0.6215, 0.6489], ["Tm", 0.2777, 0.4592, 0.8728], ["O", 0.5039, 0.994, 0.9587], ["O", 0.7209, 0.9178, 0.7529], ["O", 0.4576, 0.4507, 0.6505], ["Tm", 0.9513, 0.2666, 0.8128], ["Tm", 0.2715, 0.4085, 0.7397], ["O", 0.6913, 0.8545, 0.6882], ["Sc", 0.2866, 0.3054, 0.6729], ["O", 0.5433, 0.1715, 0.7368], ["O", 0.3278, 0.2639, 0.7147], ["N", 0.9991, 0.5095, 0.9569], ["O", 0.5128, 0.0166, 0.7865], ["Sc", 0.0401, 0.7377, 0.7435], ["N", 0.69, 0.978, 0.9016], ["O", 0.8475, 0.3491, 0.9011], ["Tm", 0.0022, 0.3429, 0.9285], ["N", 0.4561, 0.5005, 0.8414], ["O", 0.937, 0.4383, 0.6505], ["Tm", 0.8947, 0.7394, 0.8659]]}, "definitions": "The barrier for holes is the channel's valence edge less the insulator's, and that for electrons is the insulator's conduction edge less the channel's. By our own rule, the glass's valence edge passes over one filled level for every 20 anions, which in oxides usually puts it 0.2 to 0.7 eV under the highest, and with nitrogen can put it further. Its conduction edge passes over up to as many empty levels that are spread over fewer than ten atoms.", "run_times": ["r²SCAN and HSE06 on the channel's crystal in our DFT code (4 atoms): 11 s on 16 vCPUs (Intel Xeon).", "melt, quench and vibrations of the glass with PET-MAD, 6 runs (106 atoms): 670 to 1,798 s each on 4 vCPUs (AMD EPYC, Intel Xeon).", "r²SCAN relaxation of the glass in our DFT code, 6 runs (106 atoms): 240 to 639 s each on 16 vCPUs (Intel Xeon).", "levels of the glass in our DFT code, once with HSE06 and twice with dielectric-dependent PBE0, 6 runs (106 atoms): 385 to 1,136 s each on 16 vCPUs (Intel Xeon).", "melt and quench of the insulator on the channel with PET-MAD, 10 runs (284 atoms): 977 to 1,979 s each on 16 vCPUs (AMD EPYC, Intel Xeon).", "r²SCAN relaxation of the stack in our DFT code, 10 runs (374 atoms): 636 to 2,312 s each on 16 vCPUs (Intel Xeon)."]}